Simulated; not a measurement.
{"formula": "Cs3VCl6·4H2O", "space_group": "Immm", "property": "magnetic ground state among collinear orders", "method": {"name": "r²SCAN+U (U = 1 eV on V)", "program": "dft", "known_error": "On oxides and halides with a U in our tests, it told rightly whether a magnet has a net moment or is an antiferromagnet in 158 of 184, missed measured ordered moments by 0.3 μB on average, and gave an order to 10 of 11 that really have none. Its competing phases and elements may have used any of our builds. Put on one zero, their energies agreed within 0.13 meV per atom in nine of ten, but about one magnetic run in fifty ended in another state."}, "notes": ["The moments are spins alone, and a site's is that within a sphere whose radius is about 0.4 of its atom's shortest bond.", "In our tests on five chlorides and bromides, the gap in r²SCAN with a U was up to 1.5 eV too narrow."], "caution": "Some of these results are doubtful; see the notes after them.", "values": {"magnetic_order": "ferromagnetic", "kind_of_order_is_decided_in_this_method": false, "net_moment_μB_per_formula_unit": 2.0, "magnetisation_T": 0.052, "site_moments_μB": {"V": 1.54}, "list_of_orders": [{"order": "spins opposed in none of the V–V pairs at 6.05 Å, all at 8.39 Å and half at 10.29 Å", "energy_meV_per_magnetic_atom": -0.1}, {"order": "spins opposed in all of the V–V pairs at 6.05 Å, all at 8.39 Å and half at 10.29 Å", "energy_meV_per_magnetic_atom": -0.1}, {"order": "spins opposed in all of the V–V pairs at 6.05 Å, none at 8.39 Å and half at 10.29 Å", "energy_meV_per_magnetic_atom": 0.0}, {"order": "parallel spins", "energy_meV_per_magnetic_atom": 0}]}, "structure": {"cell": {"a": 6.054, "b": 8.387, "c": 17.791}, "sites": [["Cs", "2a", 0, 0, 0], ["Cs", "4j", 0.5, 0, 0.1862], ["V", "2c", 0.5, 0.5, 0], ["O", "8m", 0.2305, 0, 0.4201], ["H", "16o", 0.1992, 0.4047, 0.1023], ["Cl", "4h", 0, 0.2842, 0.5], ["Cl", "8l", 0, 0.2434, 0.1572]], "relaxed_in": "r²SCAN+U (U = 1 eV on V)", "starting_structure": "a calculated one from the Materials Project"}, "ground_state": {"method": "r²SCAN+U", "program": "dft", "energy_above_hull_meV_per_atom": 0}, "notes_on_the_results": {"notes": ["By their coarse meshes of k-points, the list's energies can be several meV off.", "The lowest orders that were compared lie within 1 meV per magnetic atom of each other, so in this method the crystal would order only below about 10 K, if at all, unless other pairs of spins couple more strongly.", "The magnetic order is undecided, since the lowest states are too close to rank with confidence. One of them has opposed spins and no net moment, and the values are for another.", "No state is clearly lower than this one, of those found from six collinear starts. The list's distances and energies, per V, are from rougher runs with fewer k-points, on the structure relaxed from parallel spins. With the full k-points, and relaxed only where that promised a gain, the best other state lies 0.1 meV per V lower. That is so slight that parallel spins are shown by convention. In the rougher runs, an opposed order at 0.0 meV per V has a gap in r²SCAN+U that is 0.06 eV wider than parallel spins'. The list leaves out further states, from 0.0 up.", "The electrons with a U may settle in several states, and this is the lowest that a search found in this cell."]}}